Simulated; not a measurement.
{"formula": "SrAu2Si", "space_group": "Cmcm", "property": "band gap", "method": {"name": "HSE06, without phonons or spin–orbit coupling", "program": "dft", "known_error": "In our tests HSE06 closed several narrow gaps, of up to 0.3 eV, and an optical one of 0.75 eV. A zero can also be false where the real crystal has a lower symmetry."}, "values": {"band_gap_eV": 0.0, "band_gap_with_spin_orbit_eV": null}, "structure": {"cell": {"a": 4.203, "b": 11.411, "c": 7.211}, "sites": [["Sr", "4c", 0, 0.0414, 0.25], ["Au", "8f", 0, 0.3393, 0.0547], ["Si", "4c", 0, 0.7609, 0.25]], "relaxed_in": "r²SCAN", "starting_structure": "a calculated one from the Alexandria database"}, "ground_state": {"method": "r²SCAN", "program": "dft", "energy_above_hull_meV_per_atom": 109, "band_gap_eV": 0.0, "band_gap_with_spin_orbit_eV": 0.0, "magnetic_order": "none"}, "notes_on_the_results": {"notes": ["HSE06 with spin–orbit coupling wasn't run, since so plain a metal would have no gap with it either."]}, "run_times": {"this_property": ["HSE06 single point with band energies (8 atoms, 96 k-points, bands at 5 k-points): 16 s on 16 vCPUs (AMD EPYC)."]}}